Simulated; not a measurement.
{"what": "Modifying a surface, as before an etch: added HF, on hydroxylated monoclinic HfO₂(001), with 7.6 bridging OH per nm²", "coverage": "2 HF molecules in the cell, which is 1.9 per nm², or 1/2 for each (1×1) cell of the unreconstructed face", "series": "The coverage changes, through 1, 2, 4, 6 and 8 in the cell.", "method": "Plane-wave PAW DFT in our DFT code, with a smooth cutoff centred on 570 eV, a Γ-centred 2×2 mesh, a dipole correction, and Gaussian smearing of 0.02 eV, extrapolated to zero. Slabs and gases were relaxed in r²SCAN+rVV10. RPBE, rev-vdW-DF2 and HSE06 are single points on the r²SCAN+rVV10 structures and lattice, and of those only rev-vdW-DF2 has dispersion. The cell keeps the untreated lattice, so a modified layer can be strained. Energies have no zero-point, thermal or spin–orbit terms, and none is a barrier. Each slab's energy had a search for lower electronic states, spin-polarised ones included (a lighter one in HSE06). Each gas is the lowest of a few shapes, in each functional's own lowest spin, which needn't be the measured ground state.", "starting_surface": "Hf₃₂H₁₆O₇₂, over 105.5 Å². The slab was cut from the bulk crystal, with 4 trilayers, of which the lowest is held. Water was split on it, at places that were sought with the learned potential PET-MAD and ranked in r²SCAN+rVV10. Its back has the same ending, which is held too.", "search": "Basin hopping with short anneals, on the learned potentials PET-MAD-XS and PET-MAD-S (1.6), which have no spin, tried 5,670 structures, with the added atoms on the surface, in its bonds and beneath it. The lowest structures on like materials and with other added elements were also tried here, first on a learned potential. The surface's own atoms could move, but none was added or lost. A structure didn't count if a molecule had come off (but for a hydride that hydrogen bonds hold), if two like added atoms had bonded, if one lay among the held atoms, or if it stood over 6 Å above the starting top. DFT calculated 16 of them and relaxed 11, with PET-MAD-S choosing the optimiser's steps. The lowest in this cell needn't be the real surface's form, nor one that it can reach.", "known_errors": "This surface's values haven't been checked against measurements. On elemental metals, r²SCAN+rVV10 overbound 14 measured adatoms by a mean 12% of their bonds (0.41 eV), and RPBE erred by 5%. Against nine measured enthalpies of reactions among main-group gases, the bare electronic energies were off by a mean 2% (0.16 eV) in r²SCAN+rVV10, 8% in RPBE, 5% in rev-vdW-DF2 and 2% in HSE06. Against four of tungsten's fluorides, which also lack spin–orbit coupling, r²SCAN+rVV10 overbound by a mean 7% (0.9 eV). Removal energies haven't been checked against measurements, and aren't etch rates. They can jump by several eV between coverages, with how well the hole heals. Of about 1,600 whose remaining atoms another calculation also reached, a fifth were over 10% lower with the rest in its lowest known form. RPBE's removal energies can be far below the others'. In one test each on Si, TiN and HfO₂, relaxing the slabs in RPBE at its own volume raised them by 1, 5 and 19% (up to 0.65 eV), which closed under a fifth of that difference. A second search, twice as hard and from another seed, ended over 0.05 eV a cell above or below the first in 3 of 78 plain overlayers, and in 33 of 76 rebuilt layers. Those 33 differed by a median 3% of the mean reaction energy (0.04 eV), and four by over 10%. On the same structures and one k-point, VASP differed from our DFT code by a mean 0.7% in both 173 reaction energies (0.01 eV) and 100 removal energies (0.03 eV).", "lowest_structure_in_r²SCAN+rVV10": "The added atoms lie on the surface, and break none of its back bonds. Still whole: 0 of the 2 HF.", "reaction_energies_eV (negative is downhill)": [{"reaction": "HF(g) → HF(surface, split or whole)", "mean_from_the_starting_surface": {"r²SCAN+rVV10": -1.79, "RPBE": -0.98, "rev-vdW-DF2": -1.52, "HSE06": -1.46}, "methods_on_its_sign": "they agree", "mean_from_1_to_2_in_the_cell": {"r²SCAN+rVV10": -1.9, "RPBE": -1.06, "rev-vdW-DF2": -1.61, "HSE06": -1.6}}], "taking_off_an_atom": {"about": "The energy to take one atom of the surface into the gas, alone or with ligands from within 5 Å. PET-MAD-S ranked up to 12 unlike atoms that have enough within that reach, mostly with only their own and the nearest others, and DFT relaxed what the easiest of those left behind. That had no further search, so each value is an upper bound on its reaction's energy in this cell. A lone atom was taken from a modified site. Bonds and moves are net changes, since a like atom can drop into the hole. Only these products were tried.", "from_this_surface": [{"leaves_as": "H₂O(g)", "its_unpaired_electrons_in_r²SCAN+rVV10": 0, "energy_eV": {"r²SCAN+rVV10": 1.44, "RPBE": 0.48, "rev-vdW-DF2": 1.18, "HSE06": 1.1}, "methods_on_the_sign": "they agree", "bonds_cut": {"O–H": 1, "Hf–O": 2}, "net_bonds_gained_by_the_rest": {"Hf–F": 1}, "its_ligands": "It had 1 of its 2 ligands, and took 1 from other atoms.", "atoms_tried": 10, "largest_move_of_the_rest_Å": 2.72}]}, "the_modified_layer": {"about": "All in r²SCAN+rVV10, as means over each group. For the surface's own atoms, two numbers are the values before and after the modification. Bonds are judged by distance. A back bond joins two of the starting surface's atoms, other than H and terminal groups, and counts as broken once it's 25% longer or another atom has gone into it. ICOHP (more negative for a stronger covalent bond, and not a bond energy) and the bond order ICOBI come from our DFT code's own, still provisional projection, and compare only between bonds of the same elements. Bader's charges are left out where their basins are in doubt. Löwdin's depend on the projection, and show only trends.", "added_atoms": [{"atoms": "2 F, bonded to 1 Hf", "height_over_those_Å": 1.81, "Bader_charge_e": -0.77, "Löwdin_charge_e": -0.53, "F–Hf": {"length_Å": 1.993, "ICOHP_eV": -5.83, "ICOBI": 0.65}}, {"atoms": "2 H, bonded to 1 O", "height_over_those_Å": 0.94, "Bader_charge_e": 0.61, "Löwdin_charge_e": 0.42, "H–O": {"length_Å": 0.963, "ICOHP_eV": -9.21, "ICOBI": 0.78}}], "lowest_and_highest_added_atom_over_the_starting_top_Å": [0.22, 0.24], "mean_distance_to_the_nearest_like_added_atom_Å": {"H": 5.09, "F": 5.09}, "the_surface's_atoms": [{"atoms": "2 Hf, bonded to 1 F of the added atoms", "rise_Å": 0.11, "Bader_charge_e": [2.69, 2.77], "change_of_Löwdin_charge_e": 0.08, "back_bonds_an_atom": {"before": 6.0, "kept": 6.0}, "kept_back_bonds": {"to": "O", "length_Å": [2.093, 2.148], "ICOHP_eV": [-5.05, -4.35], "ICOBI": [0.62, 0.506]}}, {"atoms": "2 O, bonded to 1 H of the added atoms", "rise_Å": 0.03, "Bader_charge_e": [-1.28, -1.28], "change_of_Löwdin_charge_e": 0.01, "back_bonds_an_atom": {"before": 2.0, "kept": 2.0}, "kept_back_bonds": {"to": "Hf", "length_Å": [1.985, 2.148], "ICOHP_eV": [-6.67, -4.26], "ICOBI": [0.88, 0.489]}}], "broken_back_bonds_in_the_cell": 0}, "levels_eV": {"about": "The edges are the highest filled and lowest empty levels on the mesh, from the vacuum over the top face. The whole slab's are often states of its untreated back. They are a thin slab's, which may be surface states, and aren't the bulk's ionisation energy or electron affinity.", "edges": {"r²SCAN+rVV10": {"before": {"whole_slab": [-7.09, -2.26]}, "after": {"whole_slab": [-6.9, -2.13]}}, "HSE06": {"before": {"whole_slab": [-7.82, -1.85]}, "after": {"whole_slab": [-7.64, -1.73]}}}, "rise_of_the_vacuum_level_over_the_held_atoms'_potential": {"r²SCAN+rVV10": -0.2, "RPBE": -0.17, "rev-vdW-DF2": -0.2, "HSE06": -0.19}}, "other_structures": {"others_that_r²SCAN+rVV10_relaxed_to_within_0.01_to_0.2_eV_a_cell": 2, "some_with_other_sites_or_bonds (which needn't be the next lowest)": [{"r²SCAN+rVV10_energy_above_this_one_eV_a_cell": 0.36, "added_atoms": "2 H bonded to 1 O; 1 F bonded to 1 Hf; 1 F bonded to 2 Hf. Broken bonds of the surface's own: 1."}]}, "structure": {"about": "Relaxed in r²SCAN+rVV10, in Cartesian Å, and without its 76 deepest atoms.", "cell": [[10.179, 0.0, 0.0], [0.0, 10.368, 0.0], [0.0, 0.0, 31.0]], "added": ["F 9.48 0.84 13.71", "F 4.39 0.84 13.71", "H 2.21 1.41 13.69", "H 7.30 1.41 13.69"], "others": ["H 8.12 8.61 13.79", "H 3.04 8.61 13.79", "H 3.65 3.13 13.31", "H 8.74 3.13 13.31", "O 2.99 3.74 12.96", "O 8.08 3.74 12.96", "H 1.68 5.65 12.93", "H 6.77 5.65 12.93", "O 2.91 8.91 12.89", "O 8.00 8.91 12.89", "O 2.36 6.35 12.79", "O 7.45 6.35 12.79", "O 2.08 1.25 12.75", "O 7.17 1.25 12.75", "H 6.12 10.13 12.64", "H 1.03 10.13 12.64", "O 5.59 4.38 12.23", "O 0.50 4.38 12.23", "O 5.60 9.52 12.07", "O 0.51 9.52 12.07", "Hf 3.79 0.25 11.90", "Hf 8.88 0.25 11.90", "Hf 8.97 5.28 11.75", "Hf 3.88 5.28 11.75", "Hf 6.65 2.89 11.48", "Hf 1.56 2.89 11.48", "Hf 6.80 7.92 11.44", "Hf 1.71 7.92 11.44", "O 5.03 6.91 11.25", "O 10.12 6.91 11.25", "O 10.05 1.77 11.17", "O 4.96 1.77 11.17", "O 3.22 9.13 10.44", "O 8.31 9.13 10.44", "O 3.17 3.95 10.39", "O 8.26 3.95 10.39", "O 2.68 1.26 10.25", "O 7.77 1.26 10.25", "O 7.83 6.44 10.19", "O 2.74 6.44 10.19", "O 5.94 3.50 9.56", "O 0.85 3.50 9.56", "O 6.02 8.60 9.55", "O 0.93 8.60 9.55"]}, "run_times": ["r²SCAN+rVV10 relaxation of the starting surface in our DFT code, with other functionals' single points (120 atoms): 681 s on 16 vCPUs (AMD EPYC).", "r²SCAN+rVV10 relaxations of a gas in our DFT code, with other functionals' single points, 2 runs (2 to 3 atoms): 800 to 1,851 s each on 8 vCPUs (AMD EPYC).", "r²SCAN+rVV10 relaxations with the treatment undone, in our DFT code (120 atoms): 174 s on 16 vCPUs (Intel Xeon).", "HSE06 single points in our DFT code, from r²SCAN+rVV10's states, 2 runs (120 to 124 atoms): 62 to 86 s each on one H200.", "basin hopping on the learned potentials PET-MAD-XS and PET-MAD-S (1.6), 2 runs (124 atoms): 1,781 to 1,883 s each on 16 vCPUs (AMD EPYC).", "r²SCAN+rVV10 relaxations of a coverage's candidates in our DFT code, with other functionals' single points (124 atoms): 2,889 s on 16 vCPUs (AMD EPYC).", "relaxations with a learned potential, and not DFT, 2 runs (124 atoms): 1 to 2 s each on one shared H100.", "r²SCAN+rVV10 relaxations of the surfaces that products leave behind, in our DFT code, with other functionals' single points (121 atoms): 2,039 s on 16 vCPUs (Intel Xeon)."]}